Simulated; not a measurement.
{"formula": "MgZnSi", "space_group": "Pnma", "property": "electric field gradients and quadrupole couplings", "method": {"name": "r²SCAN", "program": "dft", "known_error": "In our tests on 74 crystals, 83 quadrupole couplings of various elements lay typically 10% from the measured ones, and within 25% four times in five, though small ones can be far off."}, "notes": ["The gradients are for atoms at rest. Vzz is the tensor's principal value of largest size. A coupling is the size of eQVzz/h, for the isotope's tabulated quadrupole moment Q (Stone, IAEA, INDC(NDS)-0833, 2021)."], "caution": "Some of these results are doubtful; see the notes after them.", "structure": {"cell": {"a": 6.833, "b": 4.012, "c": 7.39}, "sites": [["Mg", "4c", 0.0285, 0.25, 0.1728], ["Zn", "4c", 0.1375, 0.25, 0.5609], ["Si", "4c", 0.2606, 0.25, 0.878]], "relaxed_in": "r²SCAN", "starting_structure": "a calculated one from the Alexandria database"}, "values": {"sites": {"Mg": {"Vzz_1e21_V_per_m2": -0.36, "asymmetry": 0.38, "isotope": "25Mg", "quadrupole_coupling_size_MHz": 1.72, "highest_NQR_line_MHz": 0.502}, "Zn": {"Vzz_1e21_V_per_m2": -1.64, "asymmetry": 0.54, "Vzz_axis": "along c", "isotope": "67Zn", "quadrupole_coupling_size_MHz": 4.85, "highest_NQR_line_MHz": 1.38}, "Si": {"Vzz_1e21_V_per_m2": 1.56, "asymmetry": 0.9}}}, "ground_state": {"method": "r²SCAN", "program": "dft", "energy_above_hull_meV_per_atom": 72, "magnetic_order": "none"}, "notes_on_the_results": {"notes": ["At Mg and Si, a coarser mesh of k-points may change the gradient by up to a quarter, or by 0.04 × 10²¹ V/m² where it is small.", "Where the asymmetry is near 1, Vzz's sign and axis say little."]}, "run_times": {"this_property": ["r²SCAN single point with electric field gradients, 2 runs (12 atoms): 10 s (450 k-points) and 11 s (924 k-points) on 16 vCPUs (AMD EPYC)."]}}